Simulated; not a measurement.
{"series": "on α-cristobalite SiO₂(101) with 4.9 single silanols per nm²: first AlEt₃ monomer binds at O–H and loses Et as C₂H₆; and in this step H₂O replaces the grafted group's Et with OH, releasing C₂H₆, with or without a helper, whose own adsorption counts in energies from the gas", "what_changes": "the helping molecule", "about": "These values are gathered from the members' own records, and the series may have further members that aren't given here. A pair of members is compared in the methods that have both. The methods disagree on it if two put it in opposite orders, each by more than any stated margin, and it's otherwise too close to tell if one is within that margin. Signs are counted likewise. A percentage is null where the mean size is within the margin. Agreement between methods doesn't show that they're right.", "quantities": [{"quantity": "the barrier from the lowest earlier minimum on the surface to the saddle, in eV", "methods_and_checks": ["Plane-wave PAW DFT on slabs in the DFT code, with no zero-point terms. A learned potential proposed the structures, r²SCAN+rVV10 converged them, and any other method is a single point on those. This sort of step missed our check against measurements. Against 4 measured apparent activation energies, of silanes with silica's OH and of water with Al–CH₃, with zero-point terms added, r²SCAN+rVV10 was off by 0.27 eV on average (31% of their mean size), and too low in 2. On the same structures the error was 0.26 eV (30%) in HSE06-D3(BJ), 0.28 eV (33%) in rev-vdW-DF2, 0.48 eV (56%) in RPBE. Of 5 differences over 0.3 eV between those cases, r²SCAN+rVV10 had the right sign in 3, and was off by 0.45 eV (55%) on average. One reference was measured in supercritical CO₂, and one is our slope through two measured rates. No barrier of a metal precursor, or on a nitride, was checked. As a rough test of energies, one molecule's ligand exchanges in r²SCAN+rVV10 released this share of a whole cycle's measured heat, which includes the film's condensation: 72% for Al₂O₃. RPBE has no dispersion term, so can put a state that dispersion binds, as it does a large adsorbed molecule, far too high. The methods' agreement is therefore also counted without it. A value “on a cluster” is a hybrid's on the slab, corrected to the named method on a cluster that is cut from it, and so isn't independent of that hybrid's."], "members": [{"member": "none", "r²SCAN+rVV10": 0.68, "CCSD(T) on a cluster": 0.97, "HSE06-D3(BJ)": 0.8, "rev-vdW-DF2": 0.65, "RPBE": 0.71, "ωB97M-V": 0.94}, {"member": "one H₂O from the gas, which passes the proton on", "r²SCAN+rVV10": 0.67, "CCSD(T) on a cluster": 0.89, "HSE06-D3(BJ)": 0.75, "rev-vdW-DF2": 0.64, "RPBE": 0.66, "ωB97M-V": 0.83}], "agreement": {"margin": 0.03, "all methods but CCSD(T) on a cluster and RPBE": {"on_each_member's_sign": {"agree": 2, "disagree": 0}, "on_each_pair's_order": {"agree": 0, "disagree": 0, "too_close_to_tell": 1}}, "all methods": {"on_each_member's_sign": {"agree": 2, "disagree": 0}, "on_each_pair's_order": {"agree": 0, "disagree": 0, "too_close_to_tell": 1}}, "HSE06-D3(BJ) against r²SCAN+rVV10": {"on_each_member's_sign": {"agree": 2, "disagree": 0}, "on_each_pair's_order": {"agree": 0, "disagree": 0, "too_close_to_tell": 1}, "mean_difference": 0.1, "mean_absolute_difference_as_percent_of_the_mean_size": 14.8, "mean_absolute_difference_in_changes_between_members_as_percent_of_their_mean_size": null}, "rev-vdW-DF2 against r²SCAN+rVV10": {"on_each_member's_sign": {"agree": 2, "disagree": 0}, "on_each_pair's_order": {"agree": 0, "disagree": 0, "too_close_to_tell": 1}, "mean_difference": -0.03, "mean_absolute_difference_as_percent_of_the_mean_size": 4.4, "mean_absolute_difference_in_changes_between_members_as_percent_of_their_mean_size": null}, "ωB97M-V against r²SCAN+rVV10": {"on_each_member's_sign": {"agree": 2, "disagree": 0}, "on_each_pair's_order": {"agree": 0, "disagree": 0, "too_close_to_tell": 1}, "mean_difference": 0.21, "mean_absolute_difference_as_percent_of_the_mean_size": 31.1, "mean_absolute_difference_in_changes_between_members_as_percent_of_their_mean_size": null}, "CCSD(T) on a cluster against r²SCAN+rVV10": {"on_each_member's_sign": {"agree": 2, "disagree": 0}, "on_each_pair's_order": {"agree": 0, "disagree": 0, "too_close_to_tell": 1}, "mean_difference": 0.255, "mean_absolute_difference_as_percent_of_the_mean_size": 37.8, "mean_absolute_difference_in_changes_between_members_as_percent_of_their_mean_size": null}, "RPBE against r²SCAN+rVV10": {"on_each_member's_sign": {"agree": 2, "disagree": 0}, "on_each_pair's_order": {"agree": 0, "disagree": 0, "too_close_to_tell": 1}, "mean_difference": 0.01, "mean_absolute_difference_as_percent_of_the_mean_size": 3.0, "mean_absolute_difference_in_changes_between_members_as_percent_of_their_mean_size": null}}}, {"quantity": "the largest rise on the whole way from the reactants to the products, any desorption included, in eV", "methods_and_checks": ["Plane-wave PAW DFT on slabs in the DFT code, with no zero-point terms. A learned potential proposed the structures, r²SCAN+rVV10 converged them, and any other method is a single point on those. This sort of step missed our check against measurements. Against 4 measured apparent activation energies, of silanes with silica's OH and of water with Al–CH₃, with zero-point terms added, r²SCAN+rVV10 was off by 0.27 eV on average (31% of their mean size), and too low in 2. On the same structures the error was 0.26 eV (30%) in HSE06-D3(BJ), 0.28 eV (33%) in rev-vdW-DF2, 0.48 eV (56%) in RPBE. Of 5 differences over 0.3 eV between those cases, r²SCAN+rVV10 had the right sign in 3, and was off by 0.45 eV (55%) on average. One reference was measured in supercritical CO₂, and one is our slope through two measured rates. No barrier of a metal precursor, or on a nitride, was checked. As a rough test of energies, one molecule's ligand exchanges in r²SCAN+rVV10 released this share of a whole cycle's measured heat, which includes the film's condensation: 72% for Al₂O₃. RPBE has no dispersion term, so can put a state that dispersion binds, as it does a large adsorbed molecule, far too high. The methods' agreement is therefore also counted without it. A value “on a cluster” is a hybrid's on the slab, corrected to the named method on a cluster that is cut from it, and so isn't independent of that hybrid's."], "members": [{"member": "none", "r²SCAN+rVV10": 0.68, "CCSD(T) on a cluster": 0.97, "HSE06-D3(BJ)": 0.8, "rev-vdW-DF2": 0.65, "RPBE": 0.71, "ωB97M-V": 0.94}, {"member": "one H₂O from the gas, which passes the proton on", "r²SCAN+rVV10": 1.26, "CCSD(T) on a cluster": 1.17, "HSE06-D3(BJ)": 1.22, "rev-vdW-DF2": 1.12, "RPBE": 0.66, "ωB97M-V": 1.18}], "agreement": {"margin": 0.03, "all methods but CCSD(T) on a cluster and RPBE": {"on_each_member's_sign": {"agree": 2, "disagree": 0}, "on_each_pair's_order": {"agree": 1, "disagree": 0}}, "all methods": {"on_each_member's_sign": {"agree": 2, "disagree": 0}, "on_each_pair's_order": {"agree": 0, "disagree": 1}}, "HSE06-D3(BJ) against r²SCAN+rVV10": {"on_each_member's_sign": {"agree": 2, "disagree": 0}, "on_each_pair's_order": {"agree": 1, "disagree": 0}, "mean_difference": 0.04, "mean_absolute_difference_as_percent_of_the_mean_size": 8.2, "mean_absolute_difference_in_changes_between_members_as_percent_of_their_mean_size": 27.6}, "rev-vdW-DF2 against r²SCAN+rVV10": {"on_each_member's_sign": {"agree": 2, "disagree": 0}, "on_each_pair's_order": {"agree": 1, "disagree": 0}, "mean_difference": -0.085, "mean_absolute_difference_as_percent_of_the_mean_size": 8.8, "mean_absolute_difference_in_changes_between_members_as_percent_of_their_mean_size": 19.0}, "ωB97M-V against r²SCAN+rVV10": {"on_each_member's_sign": {"agree": 2, "disagree": 0}, "on_each_pair's_order": {"agree": 1, "disagree": 0}, "mean_difference": 0.09, "mean_absolute_difference_as_percent_of_the_mean_size": 17.5, "mean_absolute_difference_in_changes_between_members_as_percent_of_their_mean_size": 58.6}, "CCSD(T) on a cluster against r²SCAN+rVV10": {"on_each_member's_sign": {"agree": 2, "disagree": 0}, "on_each_pair's_order": {"agree": 1, "disagree": 0}, "mean_difference": 0.1, "mean_absolute_difference_as_percent_of_the_mean_size": 19.6, "mean_absolute_difference_in_changes_between_members_as_percent_of_their_mean_size": 65.5}, "RPBE against r²SCAN+rVV10": {"on_each_member's_sign": {"agree": 2, "disagree": 0}, "on_each_pair's_order": {"agree": 0, "disagree": 1}, "mean_difference": -0.285, "mean_absolute_difference_as_percent_of_the_mean_size": 32.5, "mean_absolute_difference_in_changes_between_members_as_percent_of_their_mean_size": 108.6}}}, {"quantity": "the saddle's energy from the gas, in eV", "methods_and_checks": ["Plane-wave PAW DFT on slabs in the DFT code, with no zero-point terms. A learned potential proposed the structures, r²SCAN+rVV10 converged them, and any other method is a single point on those. This sort of step missed our check against measurements. Against 4 measured apparent activation energies, of silanes with silica's OH and of water with Al–CH₃, with zero-point terms added, r²SCAN+rVV10 was off by 0.27 eV on average (31% of their mean size), and too low in 2. On the same structures the error was 0.26 eV (30%) in HSE06-D3(BJ), 0.28 eV (33%) in rev-vdW-DF2, 0.48 eV (56%) in RPBE. Of 5 differences over 0.3 eV between those cases, r²SCAN+rVV10 had the right sign in 3, and was off by 0.45 eV (55%) on average. One reference was measured in supercritical CO₂, and one is our slope through two measured rates. No barrier of a metal precursor, or on a nitride, was checked. As a rough test of energies, one molecule's ligand exchanges in r²SCAN+rVV10 released this share of a whole cycle's measured heat, which includes the film's condensation: 72% for Al₂O₃. RPBE has no dispersion term, so can put a state that dispersion binds, as it does a large adsorbed molecule, far too high. The methods' agreement is therefore also counted without it. A value “on a cluster” is a hybrid's on the slab, corrected to the named method on a cluster that is cut from it, and so isn't independent of that hybrid's."], "members": [{"member": "none", "r²SCAN+rVV10": -0.34, "CCSD(T) on a cluster": 0.02, "HSE06-D3(BJ)": -0.21, "rev-vdW-DF2": -0.27, "RPBE": 0.07, "ωB97M-V": -0.01}, {"member": "one H₂O from the gas, which passes the proton on", "r²SCAN+rVV10": -0.89, "CCSD(T) on a cluster": -0.52, "HSE06-D3(BJ)": -0.77, "rev-vdW-DF2": -0.79, "RPBE": -0.28, "ωB97M-V": -0.58}], "agreement": {"margin": 0.03, "all methods but CCSD(T) on a cluster and RPBE": {"on_each_member's_sign": {"agree": 1, "disagree": 0, "too_close_to_tell": 1}, "on_each_pair's_order": {"agree": 1, "disagree": 0}}, "all methods": {"on_each_member's_sign": {"agree": 1, "disagree": 1}, "on_each_pair's_order": {"agree": 1, "disagree": 0}}, "HSE06-D3(BJ) against r²SCAN+rVV10": {"on_each_member's_sign": {"agree": 2, "disagree": 0}, "on_each_pair's_order": {"agree": 1, "disagree": 0}, "mean_difference": 0.125, "mean_absolute_difference_as_percent_of_the_mean_size": 20.3, "mean_absolute_difference_in_changes_between_members_as_percent_of_their_mean_size": 1.8}, "rev-vdW-DF2 against r²SCAN+rVV10": {"on_each_member's_sign": {"agree": 2, "disagree": 0}, "on_each_pair's_order": {"agree": 1, "disagree": 0}, "mean_difference": 0.085, "mean_absolute_difference_as_percent_of_the_mean_size": 13.8, "mean_absolute_difference_in_changes_between_members_as_percent_of_their_mean_size": 5.5}, "ωB97M-V against r²SCAN+rVV10": {"on_each_member's_sign": {"agree": 1, "disagree": 0, "too_close_to_tell": 1}, "on_each_pair's_order": {"agree": 1, "disagree": 0}, "mean_difference": 0.32, "mean_absolute_difference_as_percent_of_the_mean_size": 52.0, "mean_absolute_difference_in_changes_between_members_as_percent_of_their_mean_size": 3.6}, "CCSD(T) on a cluster against r²SCAN+rVV10": {"on_each_member's_sign": {"agree": 1, "disagree": 0, "too_close_to_tell": 1}, "on_each_pair's_order": {"agree": 1, "disagree": 0}, "mean_difference": 0.365, "mean_absolute_difference_as_percent_of_the_mean_size": 59.3, "mean_absolute_difference_in_changes_between_members_as_percent_of_their_mean_size": 1.8}, "RPBE against r²SCAN+rVV10": {"on_each_member's_sign": {"agree": 1, "disagree": 1}, "on_each_pair's_order": {"agree": 1, "disagree": 0}, "mean_difference": 0.51, "mean_absolute_difference_as_percent_of_the_mean_size": 82.9, "mean_absolute_difference_in_changes_between_members_as_percent_of_their_mean_size": 36.4}}}, {"quantity": "the adsorption energy, in eV", "methods_and_checks": ["Plane-wave PAW DFT on slabs in the DFT code, with no zero-point terms. A learned potential proposed the structures, r²SCAN+rVV10 converged them, and any other method is a single point on those. This sort of step missed our check against measurements. Against 4 measured apparent activation energies, of silanes with silica's OH and of water with Al–CH₃, with zero-point terms added, r²SCAN+rVV10 was off by 0.27 eV on average (31% of their mean size), and too low in 2. On the same structures the error was 0.26 eV (30%) in HSE06-D3(BJ), 0.28 eV (33%) in rev-vdW-DF2, 0.48 eV (56%) in RPBE. Of 5 differences over 0.3 eV between those cases, r²SCAN+rVV10 had the right sign in 3, and was off by 0.45 eV (55%) on average. One reference was measured in supercritical CO₂, and one is our slope through two measured rates. No barrier of a metal precursor, or on a nitride, was checked. As a rough test of energies, one molecule's ligand exchanges in r²SCAN+rVV10 released this share of a whole cycle's measured heat, which includes the film's condensation: 72% for Al₂O₃. RPBE has no dispersion term, so can put a state that dispersion binds, as it does a large adsorbed molecule, far too high. The methods' agreement is therefore also counted without it. A value “on a cluster” is a hybrid's on the slab, corrected to the named method on a cluster that is cut from it, and so isn't independent of that hybrid's."], "members": [{"member": "none", "note": "In its adsorbed state a bond of the surface's own has already changed.", "r²SCAN+rVV10": -1.02, "CCSD(T) on a cluster": -0.95, "HSE06-D3(BJ)": -1.01, "rev-vdW-DF2": -0.92, "RPBE": -0.63, "ωB97M-V": -0.94}, {"member": "one H₂O from the gas, which passes the proton on", "note": "In its adsorbed state a bond of the surface's own has already changed.", "r²SCAN+rVV10": -1.57, "CCSD(T) on a cluster": -1.4, "HSE06-D3(BJ)": -1.52, "rev-vdW-DF2": -1.43, "RPBE": -0.94, "ωB97M-V": -1.41}], "agreement": {"margin": 0.03, "all methods but CCSD(T) on a cluster and RPBE": {"on_each_member's_sign": {"agree": 2, "disagree": 0}, "on_each_pair's_order": {"agree": 1, "disagree": 0}}, "all methods": {"on_each_member's_sign": {"agree": 2, "disagree": 0}, "on_each_pair's_order": {"agree": 1, "disagree": 0}}, "HSE06-D3(BJ) against r²SCAN+rVV10": {"on_each_member's_sign": {"agree": 2, "disagree": 0}, "on_each_pair's_order": {"agree": 1, "disagree": 0}, "mean_difference": 0.03, "mean_absolute_difference_as_percent_of_the_mean_size": 2.3, "mean_absolute_difference_in_changes_between_members_as_percent_of_their_mean_size": 7.3}, "rev-vdW-DF2 against r²SCAN+rVV10": {"on_each_member's_sign": {"agree": 2, "disagree": 0}, "on_each_pair's_order": {"agree": 1, "disagree": 0}, "mean_difference": 0.12, "mean_absolute_difference_as_percent_of_the_mean_size": 9.3, "mean_absolute_difference_in_changes_between_members_as_percent_of_their_mean_size": 7.3}, "ωB97M-V against r²SCAN+rVV10": {"on_each_member's_sign": {"agree": 2, "disagree": 0}, "on_each_pair's_order": {"agree": 1, "disagree": 0}, "mean_difference": 0.12, "mean_absolute_difference_as_percent_of_the_mean_size": 9.3, "mean_absolute_difference_in_changes_between_members_as_percent_of_their_mean_size": 14.5}, "CCSD(T) on a cluster against r²SCAN+rVV10": {"on_each_member's_sign": {"agree": 2, "disagree": 0}, "on_each_pair's_order": {"agree": 1, "disagree": 0}, "mean_difference": 0.12, "mean_absolute_difference_as_percent_of_the_mean_size": 9.3, "mean_absolute_difference_in_changes_between_members_as_percent_of_their_mean_size": 18.2}, "RPBE against r²SCAN+rVV10": {"on_each_member's_sign": {"agree": 2, "disagree": 0}, "on_each_pair's_order": {"agree": 1, "disagree": 0}, "mean_difference": 0.51, "mean_absolute_difference_as_percent_of_the_mean_size": 39.4, "mean_absolute_difference_in_changes_between_members_as_percent_of_their_mean_size": 43.6}}}, {"quantity": "the reaction energy, in eV", "methods_and_checks": ["Plane-wave PAW DFT on slabs in the DFT code, with no zero-point terms. A learned potential proposed the structures, r²SCAN+rVV10 converged them, and any other method is a single point on those. This sort of step missed our check against measurements. Against 4 measured apparent activation energies, of silanes with silica's OH and of water with Al–CH₃, with zero-point terms added, r²SCAN+rVV10 was off by 0.27 eV on average (31% of their mean size), and too low in 2. On the same structures the error was 0.26 eV (30%) in HSE06-D3(BJ), 0.28 eV (33%) in rev-vdW-DF2, 0.48 eV (56%) in RPBE. Of 5 differences over 0.3 eV between those cases, r²SCAN+rVV10 had the right sign in 3, and was off by 0.45 eV (55%) on average. One reference was measured in supercritical CO₂, and one is our slope through two measured rates. No barrier of a metal precursor, or on a nitride, was checked. As a rough test of energies, one molecule's ligand exchanges in r²SCAN+rVV10 released this share of a whole cycle's measured heat, which includes the film's condensation: 72% for Al₂O₃. RPBE has no dispersion term, so can put a state that dispersion binds, as it does a large adsorbed molecule, far too high. The methods' agreement is therefore also counted without it. A value “on a cluster” is a hybrid's on the slab, corrected to the named method on a cluster that is cut from it, and so isn't independent of that hybrid's."], "members": [{"member": "none", "r²SCAN+rVV10": -1.98, "HSE06-D3(BJ)": -1.86, "rev-vdW-DF2": -1.91, "RPBE": -2.0, "ωB97M-V": -1.89}, {"member": "one H₂O from the gas, which passes the proton on", "r²SCAN+rVV10": -1.96, "CCSD(T) on a cluster": -1.91, "HSE06-D3(BJ)": -1.84, "rev-vdW-DF2": -1.89, "RPBE": -2.07, "ωB97M-V": -1.86}], "agreement": {"margin": 0.03, "all methods but RPBE and CCSD(T) on a cluster": {"on_each_member's_sign": {"agree": 2, "disagree": 0}, "on_each_pair's_order": {"agree": 0, "disagree": 0, "too_close_to_tell": 1}}, "all methods": {"on_each_member's_sign": {"agree": 2, "disagree": 0}, "on_each_pair's_order": {"agree": 0, "disagree": 0, "too_close_to_tell": 1}}, "HSE06-D3(BJ) against r²SCAN+rVV10": {"on_each_member's_sign": {"agree": 2, "disagree": 0}, "on_each_pair's_order": {"agree": 0, "disagree": 0, "too_close_to_tell": 1}, "mean_difference": 0.12, "mean_absolute_difference_as_percent_of_the_mean_size": 6.1, "mean_absolute_difference_in_changes_between_members_as_percent_of_their_mean_size": null}, "rev-vdW-DF2 against r²SCAN+rVV10": {"on_each_member's_sign": {"agree": 2, "disagree": 0}, "on_each_pair's_order": {"agree": 0, "disagree": 0, "too_close_to_tell": 1}, "mean_difference": 0.07, "mean_absolute_difference_as_percent_of_the_mean_size": 3.6, "mean_absolute_difference_in_changes_between_members_as_percent_of_their_mean_size": null}, "ωB97M-V against r²SCAN+rVV10": {"on_each_member's_sign": {"agree": 2, "disagree": 0}, "on_each_pair's_order": {"agree": 0, "disagree": 0, "too_close_to_tell": 1}, "mean_difference": 0.095, "mean_absolute_difference_as_percent_of_the_mean_size": 4.8, "mean_absolute_difference_in_changes_between_members_as_percent_of_their_mean_size": null}, "RPBE against r²SCAN+rVV10": {"on_each_member's_sign": {"agree": 2, "disagree": 0}, "on_each_pair's_order": {"agree": 0, "disagree": 0, "too_close_to_tell": 1}, "mean_difference": -0.065, "mean_absolute_difference_as_percent_of_the_mean_size": 3.3, "mean_absolute_difference_in_changes_between_members_as_percent_of_their_mean_size": null}}}]}